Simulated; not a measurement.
{"formula": "Zn2MnTaO6", "space_group": "P1", "property": "relaxed structure and formation energy", "method": {"name": "r²SCAN+U (U = 1.7 eV on Mn)", "program": "dft", "known_error": "On oxides and halides with a U in our tests, it missed measured formation enthalpies by 0.03 eV per atom and volumes by 1% on average. Its competing phases and elements may have used any of our builds. Put on one zero, their energies agreed within 0.13 meV per atom in nine of ten, but about one magnetic run in fifty ended in another state."}, "notes": ["A learned potential took the relaxation's first steps, and DFT finished it. No distortion of lower symmetry was looked for, except any that an order of spins or orbitals brings, so the crystal may be unstable against one.", "The values with spin–orbit coupling rest on a further run, with no atom moved and the spins started along c. All the others leave it out.", "The hull is built from a list of measured and predicted phases of these elements, in the same method. Most of those were relaxed by a learned potential and then loosely by DFT, which in a few left the potential's cell as it was.", "The energies of the metals with a U, and of O₂, F₂ and Cl₂, each have a shift that is fitted to measured formation enthalpies.", "A label such as Zn1 counts that element's sites, in the structure's order.", "The formation energy is relative to hcp Zn, Mn's fitted energy, bcc Ta and O₂'s fitted energy.", "Its gap is called direct or indirect in the zone of the magnetic cell, which is twice as large as the crystal's primitive cell and folds its bands.", "In our tests on oxides, the gap in r²SCAN with a U missed measured ones by 0.5 eV on average, and was about as often too wide as too narrow.", "r²SCAN+U can choose the wrong magnetic order, or give one to a crystal that really has none."], "caution": "Some of these results are doubtful; see the notes after them.", "structure": {"cell": {"a": 5.063, "b": 5.193, "c": 5.382, "alpha": 63.14, "beta": 89.75, "gamma": 61.9}, "sites": [["Zn", "1a", 0, 0, 0], ["Zn", "1a", 0.499, 0.017, 0.459], ["Mn", "1a", 0.7733, 0.4603, 0.3181], ["Ta", "1a", 0.2698, 0.4644, 0.8115], ["O", "1a", 0.0275, 0.5798, 0.0883], ["O", "1a", 0.1905, 0.9177, 0.6325], ["O", "1a", 0.3734, 0.9916, 0.0978], ["O", "1a", 0.5442, 0.3076, 0.587], ["O", "1a", 0.6637, 0.2978, 0.1038], ["O", "1a", 0.8992, 0.5745, 0.58]], "relaxed_in": "r²SCAN+U (U = 1.7 eV on Mn)", "before_relaxation": {"source": "a calculated one from the Alexandria database", "space_group": "P1", "cell": {"a": 5.138, "b": 5.262, "c": 5.46, "alpha": 63.11, "beta": 89.72, "gamma": 61.86}, "sites": [["Zn", "1a", 0, 0, 0], ["Zn", "1a", 0.4954, 0.0244, 0.4457], ["Mn", "1a", 0.7705, 0.4657, 0.3077], ["Ta", "1a", 0.2656, 0.4719, 0.7984], ["O", "1a", 0.025, 0.5861, 0.0742], ["O", "1a", 0.1867, 0.9229, 0.6156], ["O", "1a", 0.3722, 0.9977, 0.0827], ["O", "1a", 0.5376, 0.3165, 0.5743], ["O", "1a", 0.6577, 0.3048, 0.0914], ["O", "1a", 0.8974, 0.581, 0.5681]]}}, "values": {"formation_energy_eV_per_atom": -2.277, "energy_above_hull_meV_per_atom": 56, "band_gap_eV": 1.33, "gap_is_direct": false, "least_direct_gap_eV": 1.56, "density_g_per_cm3": 7.15, "volume_Å3_per_atom": 10.74, "magnetic_order": "antiferromagnetic", "kind_of_order_is_decided_in_this_method": true, "net_moment_μB_per_formula_unit": 0.0, "formation_energy_with_spin_orbit_eV_per_atom": -2.276, "band_gap_with_spin_orbit_eV": 1.33, "dimensions_of_bonding": 3, "is_polar": true, "nearest_neighbours_Å": {"Mn–O": 1.9, "Ta–O": 1.92, "Zn–O": 1.94}, "neighbours": {"Zn1": "6 O (3 at 1.94 to 1.97 and 3 at 2.32 to 2.60 Å) [ZnO₆ octahedron, uneven bonds, angles 65 to 120°; 1 more O at 3.11 Å]", "Zn2": "6 O (5 at 1.97 to 2.26 and 1 at 2.53 Å) [ZnO₆ octahedron, uneven bonds, angles 70 to 114°]", "Mn": "6 O (4 at 1.90 to 1.97 and 2 at 2.22 to 2.32 Å) [MnO₆ octahedron, uneven bonds, angles 83 to 100°]", "Ta": "6 O at 1.92 to 2.09 Å [TaO₆ octahedron, angles 80 to 98°]", "O1, O4 and O6": "1 Mn at 1.90 to 1.97 Å, 2 Zn (1 at 1.95 to 2.02 and 1 at 2.49 to 2.60 Å) and 1 Ta at 1.94 to 2.04 Å", "O2": "1 Ta at 1.92 Å, 2 Zn at 1.97 and 2.32 Å and 1 Mn at 2.32 Å", "O3": "2 Zn at 1.94 and 2.13 Å, 1 Ta at 2.01 Å and 1 Mn at 2.22 Å", "O5": "1 Mn at 1.92 Å, 2 Zn at 1.97 and 2.26 Å and 1 Ta at 2.09 Å"}, "shortest_distances_of_other_pairs_Å": {"Zn–Mn": 3.01, "Zn–Ta": 3.01, "Zn–Zn": 3.53, "Mn–Ta": 3.67}, "lowest_mixture_of_other_formulas": [{"formula": "Zn3Ta2O8", "space_group": "C2/c", "share_of_atoms": 0.65, "formation_energy_eV_per_atom": -2.53, "structure_is_from": "the Materials Project"}, {"formula": "ZnMn2O4", "space_group": "I4_1/amd", "share_of_atoms": 0.35, "formation_energy_eV_per_atom": -1.969, "structure_is_from": "the Materials Project"}], "energy_above_that_mixture_meV_per_atom": 56}, "notes_on_the_results": {"notes": ["Through its 6 O, Zn1 shares a face with 1 Mn, edges with 3 Ta, and corners with 6 Zn (Zn–O–Zn 113 to 127°) and 3 Mn. Through its 6 O, Zn2 shares a face with 1 Ta, edges with 3 Mn, and corners with 6 Zn (Zn–O–Zn 113 to 127°) and 3 Ta. Through its 6 O, Mn shares a face with 1 Zn, edges with 3 Zn, and corners with 3 Zn and 6 Ta. Through its 6 O, Ta shares a face with 1 Zn, edges with 3 Zn, and corners with 3 Zn and 6 Mn.", "Another structure of this formula, one from the Materials Project in space group P2_1/m, lies 47 meV per atom above the crystal.", "Occupations of the d shells' natural orbitals, out of 1 for each spin, with U = 1.7 eV on Mn: Mn, majority 1.00 × 2, 0.99, 0.98, 0.44 and minority 0.24, 0.14, 0.08, 0.07, 0.06.", "The electrons with a U may settle in several states, and this is the lowest that a search found in this cell."]}, "run_times": {"relaxation_and_ground_state": ["The learned potential PET-OMat, first guess at the structure, which DFT may not use (10 atoms): 14 s on 4 vCPUs (Intel Xeon).", "r²SCAN+U single point, 10 runs (spin-polarised): from 17 s (10 atoms, 80 k-points, light settings) to 25 s (10 atoms, 100 k-points) on 4 vCPUs (AMD EPYC), summing to 3.3 min.", "r²SCAN+U single point, 11 runs (spin-polarised): from 11 s (20 atoms, 40 k-points, light settings) to 39 s (20 atoms, 192 k-points) on 16 vCPUs (AMD EPYC), summing to 3.1 min.", "r²SCAN+U search for the lowest filling of the orbitals, 2 runs (spin-polarised, light settings): 13 s (10 atoms, 3×3×3 k-mesh) and 13 s (20 atoms, 12 k-points) on 4 vCPUs (AMD EPYC).", "r²SCAN+U relaxation (10 atoms, 100 k-points, spin-polarised, 7 steps): 19 s on 16 vCPUs (AMD EPYC).", "r²SCAN+U single point with band energies, 3 runs (20 atoms, spin-polarised): from 10 s (32 k-points, bands at 12 k-points) to 52 s (192 k-points, bands at 152 k-points) on 16 vCPUs (AMD EPYC), summing to 1.9 min.", "r²SCAN+U+SOC single point with band energies (20 atoms, 32 k-points, bands at 12 k-points): 28 s on 16 vCPUs (AMD EPYC).", "Together these used 1.8 vCPU-hours."]}}